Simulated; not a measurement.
{"title": "A matched pair for the selective deposition of Mn: Mn(EtCp)₂, with no inhibitor, on Cu(111) and on SiO₂", "precursor": "Mn(EtCp)₂ [bis(ethylcyclopentadienyl)manganese]", "co-reactant": "H₂ [hydrogen]", "series": ["Selective deposition: each precursor, with no inhibitor, on two surfaces. The first is bare Cu(111), and the second is amorphous SiO₂ with 4.1 OH per nm²"], "method": "Plane-wave PAW DFT, on periodic slabs. Learned potentials quenched any glass and proposed the poses and paths, and r²SCAN+rVV10 refined the lowest, so it gives the structures, bond lengths and charges. The other functionals' energies are single points on those structures, with hybrids only where the slab has a gap. A lower pose or path may exist, and only a few sorts of first reaction were searched.", "known_errors": "Such calculations failed our test of whether they predict a measured selectivity. A kinetic rule, which we fixed beforehand, turned their energies into a call of growth on one surface, on the other, or with no selectivity. It was right for 22 of 50 published cases (44%), where always saying “no selectivity” is right for 25. Of the 25 selective cases it got 6 and had 3 backwards, and it called 9 of the other 25 selective. Where all the functionals agreed it was right for 19 of 38. On 24 further cases it got 11, as does that same guess. This tests the slabs, the energies and that rule together, and says nothing of any one energy's accuracy. The simpler comparisons of rates that are given here weren't tested themselves, and neither they nor the methods' agreement should be read as a forecast of whether or where a film grows. Each surface is one small, ideal patch, which is taken to stay as it is. A rate is that of the most reactive site that was found, however scarce, so a face with few such sites can seem as reactive as one with many. Steps, grain boundaries, dirt, later reactions, the precursor's decomposition in the gas and the growth of nuclei are left out, so a ratio of first steps' rates isn't a film's selectivity. This method's transition states missed our check against measurements: r²SCAN+rVV10 put 18 of 19, mostly of small molecules on silicon and metals, lower against the gas than experiments do, and was off by 0.38 eV on average (76% of their mean size, or 3.7 decades in a rate at 250 °C), and rev-vdW-DF2 by 0.30 eV (59%). A second check judged r²SCAN+rVV10's mean errors by pass marks that we fixed beforehand. Its measurements are mostly of small molecules, and its desorptions mostly of weakly bound ones, near 200 K. The 55 free-energy barriers to desorption from metals were 22% off, mostly too high, which passes, but is no better than guessing one value for all (rev-vdW-DF2 was 30% off, mostly too low, and misses). Without Au and Ag r²SCAN+rVV10's error is 32%, which would miss. The 31 on bare oxides and graphite were 18% off, which passes (rev-vdW-DF2 was 29% off, and misses). The 20 prefactors of desorption were 1.5 decades off, mostly too high, which only just passes, but is no better than guessing one value for all. The 16 free-energy barriers to a first reaction on metals were 26% off, mostly too low, which misses (rev-vdW-DF2 was 26% off, mostly too low, and misses). The 14 free-energy barriers to a layer's decomposition on metals were 51% off, mostly too high, which misses, and is no better than guessing one value for all (rev-vdW-DF2 was 50% off, and misses). The worst was four times too high, in a perfect layer that left its fragments no free site, and 3 more layers gave no value. The 10 chances that a precursor reacts at a collision were 4.2 decades off, too high in 8, which misses, and is no better than guessing one value for all (rev-vdW-DF2 was 4.0 decades off, too high in 8, and misses). About half of those references are our estimates from the dose that saturates a face, whereas the calculation is for its best site. The 12 chances that H₂ or CH₄ reacts at a collision with a metal were 1.6 decades off, too high in 12, which passes (rev-vdW-DF2 was 1.0 decades off, too high in 10, and passes). The 43 full layers' densities were 27% off, which misses. On metals the outcome was right for 42 of 43 molecules that react on heating, and 18 of 27 that leave whole, which misses. Another 5 of its slowest cases hadn't ended. No rate was checked for a precursor of Mo, Ru or Hf, on a native oxide, or for any precursor on a layer. The SiO₂ slab isn't in its lowest form. The values here count from the slab as it was prepared, unless they say otherwise.", "definitions": "Energies are electronic ones, in eV, with no zero-point term. A binding energy, a top and a reaction energy count from the surface and the molecule apart, and are negative where they lie lower. A reaction's top is its highest saddle, or what stands in for one, and its products may lie higher still. Its barrier is that top above the whole molecule's bound state, as it's given. No barrier was searched between that state and the gas or a path's start, so the desorption barrier is taken as the binding's size. A reaction's values are those of the site where its path was followed, and its product may lie lower at another. A table of the fastest reaction's rates takes each method's own fastest at each temperature. A star marks what is bound to the surface, and ·H a molecule or ligand that has taken up a hydrogen.", "rates": {"about": "Rates are by transition-state theory, from each named method's energies on r²SCAN+rVV10's structures, with a value for each temperature. The spread is the range of the methods' logarithms. rev-vdW-DF2 and optB88-vdW are close kin, so their agreement shows little. Gases are ideal, with their translation, rigid rotation, symmetry number and spin. Calculated vibrations are r²SCAN+rVV10's harmonic ones, of the whole molecule and of the surface's light atoms that it engages. A small imaginary one counts as real, and any under 50 cm⁻¹ is raised to that. Every site is taken to cover 0.2 nm², to match the calculated one, to ignore its neighbours and to trap each molecule that strikes it while it's empty. Desorption follows from that by detailed balance. “At once” marks a constant over kT/h, about 10¹³ s⁻¹, where this theory fails and no spread is given. A reaction's rate is how fast an unreacted site is converted for good, if that were its only reaction. A product can fall back until its by-product leaves, or until a further step uses it up, which is assumed to take a second. Only the time that a site spends unreacted is counted, so a rate can exceed that step's. An H atom that splits off an arriving molecule on a metal is assumed not to return. The rate includes the wait for a molecule, so it can't exceed the collisions, and methods that all reach that limit may still differ on the barrier. Tunnelling, other conformers and a weakly bound molecule's free gliding are left out, so the spread isn't the whole error. These are single steps on an ideal face, and not rates of growth.", "celsius": [150, 250, 350], "pressures_Pa": {"precursor": 10, "co-reactant": 100}}, "surfaces": {"Cu(111)": {"is": "bare Cu(111)", "work_function_eV": {"r²SCAN+rVV10": 4.93}}, "SiO₂": {"is": "amorphous SiO₂ with 4.1 OH per nm²", "note": "This is one patch of 1.5 nm² of one glass, whose sites differ from each other and from other patches'. It has strained small rings, and hollows about 5 Å deep.", "slab's_band_edges_from_the_vacuum_eV": {"r²SCAN+rVV10": {"highest_filled": -8.15, "lowest_empty": -1.93}, "HSE06-D3(BJ)": {"highest_filled": -9.09, "lowest_empty": -1.75}}}}, "co_reactant_on_the_clean_surface": {"Cu(111)": {"cell": "0.88 nm², 64 atoms before the gas, 4×4 k-points and 510 eV", "whole_molecule": {"shortest_distances_Å": {"its H to the face's Cu": 2.99}, "bader_charge_of_the_bound_molecule_e": -0.01, "binding_energy_eV": {"r²SCAN+rVV10": -0.04, "rev-vdW-DF2": -0.04, "optB88-vdW": -0.06, "spread": "0.02 eV"}, "vibrations": "calculated", "desorption": {"log10_prefactor_per_second_at_250_C": 11.4, "log10_rate_constant_per_second": {"r²SCAN+rVV10": [11.9, 11.8, 11.7], "rev-vdW-DF2": [12.0, 11.9, 11.8], "optB88-vdW": [11.8, 11.7, 11.6], "spread": [0.2, 0.2, 0.2]}}}, "fastest_reaction_by_r²SCAN+rVV10_at_250_C": {"equation": "H₂ → H* + H*", "doubts": ["Some of these results are doubtful; see the notes after them."], "sort": "scission of its H–H bond", "lengths_at_its_top_Å": {"H–H, parting": 0.91}, "bader_charge_of_the_gas's_atoms_at_its_end_e": -0.6, "barrier_eV": {"r²SCAN+rVV10": 0.37, "rev-vdW-DF2": 0.57, "optB88-vdW": 0.68, "spread": "0.31 eV (84%)"}, "top_eV": {"r²SCAN+rVV10": 0.33, "rev-vdW-DF2": 0.53, "optB88-vdW": 0.62, "spread": "0.29 eV (88%)"}, "reaction_energy_eV": {"r²SCAN+rVV10": -0.73, "rev-vdW-DF2": -0.38, "optB88-vdW": -0.28, "spread": "0.45 eV (62%)"}, "vibrations": "calculated", "log10_prefactor_per_second_at_250_C": 9.6, "notes_on_the_results": {"doubts": ["By r²SCAN+rVV10 at 250 °C its H could return within a second, so its rate holds only if that H is carried off.", "Its reaction energy is that of a lower form of the product, to which no way was calculated."]}}, "log10_rate_of_the_fastest_reaction_per_site_per_second": {"r²SCAN+rVV10": [0.7, 1.4], "rev-vdW-DF2": [-1.7, -0.6, 0.2], "optB88-vdW": [-2.8, -1.5, -0.6]}}}, "comparison": {"about": "These are calculated steps on ideal slabs, and no forecast of whether or where a film grows, even where the methods agree. A rule that we built on such steps called 22 of 50 published cases of selective deposition rightly (44%), where always saying “no selectivity” gets 25. What follows comes from the same states as the rates above. The precursor's uptake is how often an empty site gains it for at least a second. Where the bound molecule stays that long, every collision is assumed to count, less any that a calculated saddle before that state turns back. Otherwise it's the collisions times the chance of its likeliest reaction that leaves its central atom there. It has a range where a product can fall back or carry that atom off, or where the whole molecule, if it ignored its neighbours, would fill most sites but leaves within a second, as the further step that uses that state up takes a second or no time. Where r²SCAN+rVV10 has a by-product leave within that second, its calculated exit is the further step, and gives no range.", "log10_of_the_precursor's_uptake_on_Cu(111)_over_that_on_SiO₂": {"r²SCAN+rVV10": [0.0, 0.0, 0.1], "rev-vdW-DF2": [0.0, 0.3], "optB88-vdW": [0.0, 0.0, 0.0]}, "at_250_C": "By r²SCAN+rVV10, on Cu(111) the precursor is taken up by reacting (Mn(EtCp)₂ → Mn(EtCp)* + EtCp*), at about 10^4 s⁻¹. On SiO₂ the precursor is taken up by reacting (O–H* + Mn(EtCp)₂ → O–Mn(EtCp)* + EtCpH), at about 10^4 s⁻¹. Its calculated uptake is within tenfold on the two by all 3 methods. It's over 1 s⁻¹ on both by all 3 methods."}}